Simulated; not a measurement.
{"formula": "Fe3PtSb8", "space_group": "P2/m", "property": "relaxed structure and formation energy", "method": {"name": "r²SCAN", "program": "dft", "known_error": "On magnetic metals in our tests, it missed measured formation enthalpies by 0.08 eV per atom and volumes by 2% on average. Its competing phases and elements may have used any of our builds. Put on one zero, their energies agreed within 0.13 meV per atom in nine of ten, but about one magnetic run in fifty ended in another state."}, "notes": ["A learned potential took the relaxation's first steps, and DFT finished it. No distortion of lower symmetry was looked for, except any that an order of spins or orbitals brings, so the crystal may be unstable against one.", "The values with spin–orbit coupling rest on a further run, with no atom moved and the spins started along c. All the others leave it out.", "The hull is built from a list of measured and predicted phases of these elements, in the same method. Most of those were relaxed by a learned potential and then loosely by DFT, which in a few left the potential's cell as it was.", "In our tests the cohesive energies of 22 transition metals missed by 0.4 eV per atom on average, and a compound carries its elements' errors in proportion.", "The states at the Fermi level are averaged over about 0.1 eV.", "A label such as Fe1 counts that element's sites, in the structure's order.", "The formation energy is relative to ferromagnetic bcc Fe, fcc Pt and rhombohedral Sb.", "Our list of phases has no other structure of this formula, so none was compared.", "r²SCAN puts the magnetic metals Cr, Fe and Co too low in energy beside many of their compounds, so one that has been made can seem unstable, most of all where that element is among its competing phases. In our tests, the formation energies of CoSb, Co₂P, Zr₂Co, HfCo₂, FeGe, FeSi and Cr₃Si lay about 0.1 to 0.2 eV per atom above measured ones, but those of Pt's alloys with Cr or Fe (CrPt₃, FePt, FePt₃ and Fe₃Pt) lay about as far below.", "r²SCAN can give a metal moments that are too large, or that the real one lacks, and can choose the wrong order."], "caution": "Some of these results are doubtful; see the notes after them.", "values": {"formation_energy_eV_per_atom": -0.066, "energy_above_hull_meV_per_atom": 71, "cohesive_energy_eV_per_atom": 3.4, "band_gap_eV": 0.0, "states_at_fermi_level_per_eV_per_atom": 0.22, "unenhanced_sommerfeld_coefficient_mJ_per_K2_per_mol_of_atoms": 0.53, "density_g_per_cm3": 8.52, "volume_Å3_per_atom": 21.72, "magnetic_order": "antiferromagnetic", "kind_of_order_is_decided_in_this_method": false, "net_moment_μB_per_formula_unit": 0.0, "formation_energy_with_spin_orbit_eV_per_atom": -0.061, "band_gap_with_spin_orbit_eV": 0.0, "states_at_fermi_level_with_spin_orbit_per_eV_per_atom": 0.23, "dimensions_of_bonding": 3, "is_polar": false, "nearest_neighbours_Å": {"Fe–Sb": 2.53, "Pt–Sb": 2.68}, "neighbours": {"Fe1": "6 Sb (2 at 2.62 and 4 at 2.63 Å) [octahedron, angles 85 to 95°]", "Fe2": "6 Sb at 2.53 to 2.59 Å [octahedron, angles 87 to 93°]", "Pt": "6 Sb (4 at 2.68 and 2 at 2.69 Å) [octahedron, angles 83 to 97°]", "Sb1": "2 Fe at 2.58 Å, 1 Pt at 2.69 Å and 1 Sb at 2.88 Å", "Sb2 and Sb3": "3 Fe at 2.56 to 2.63 Å and 1 Sb at 2.88 to 2.91 Å", "Sb4": "1 Fe at 2.53 Å, 2 Pt at 2.68 Å and 1 Sb at 2.86 Å"}, "shortest_distances_of_other_pairs_Å": {"Fe–Fe": 3.56, "Pt–Pt": 3.56}, "lowest_mixture_of_other_formulas": [{"formula": "FePtSb6", "space_group": "C2/m", "share_of_atoms": 0.667, "formation_energy_eV_per_atom": -0.206, "structure_is_from": "Alexandria"}, {"formula": "Fe", "share_of_atoms": 0.167}, {"formula": "Sb", "share_of_atoms": 0.167}], "energy_above_that_mixture_meV_per_atom": 71}, "structure": {"cell": {"a": 5.6, "b": 3.559, "c": 13.079, "beta": 89.72}, "sites": [["Fe", "1a", 0, 0, 0], ["Fe", "2n", 0.4998, 0.5, 0.7509], ["Pt", "1c", 0, 0, 0.5], ["Sb", "2m", 0.2023, 0, 0.6863], ["Sb", "2m", 0.2065, 0, 0.1794], ["Sb", "2n", 0.3029, 0.5, 0.9282], ["Sb", "2n", 0.3137, 0.5, 0.4254]], "relaxed_in": "r²SCAN", "before_relaxation": {"source": "a calculated one, made by putting other elements into a structure from the Materials Project or the Crystallography Open Database and relaxing it with the learned potential PET-OMat", "space_group": "P2/m", "cell": {"a": 5.737, "b": 3.419, "c": 13.047, "beta": 90.07}, "sites": [["Fe", "1a", 0, 0, 0], ["Fe", "2n", 0.4977, 0.5, 0.7527], ["Pt", "1c", 0, 0, 0.5], ["Sb", "2m", 0.1977, 0, 0.6898], ["Sb", "2m", 0.207, 0, 0.1737], ["Sb", "2n", 0.2981, 0.5, 0.9296], ["Sb", "2n", 0.3192, 0.5, 0.4222]]}}, "notes_on_the_results": {"notes": ["The magnetic order is undecided, since the lowest states are too close to rank with confidence."]}, "run_times": {"relaxation_and_ground_state": ["The learned potential PET-OMat, first guess at the structure, which DFT may not use (12 atoms): 8 s on 4 vCPUs (Intel Xeon).", "r²SCAN single point, 12 runs: from 13 s (12 atoms, 160 k-points, light settings) to 5.0 min (12 atoms, 336 k-points, spin-polarised) on 4 vCPUs, summing to 19 min.", "r²SCAN single point, 19 runs (spin-polarised): from 11 s (12 atoms, 192 k-points, light settings) to 72 s (24 atoms, 80 k-points, light settings) on 16 vCPUs, summing to 14 min.", "r²SCAN single point, 2 runs (12 atoms, 336 k-points, spin-polarised): 4 s each on one H100 GPU.", "r²SCAN relaxation, 4 runs (spin-polarised): from 27 s (12 atoms, 160 k-points, 7 steps) to 3.7 min (24 atoms, 72 k-points, 12 steps) on 16 vCPUs (AMD EPYC), summing to 6.4 min.", "r²SCAN relaxation (24 atoms, 96 k-points, spin-polarised, 7 steps): 7 s on one H100 GPU.", "r²SCAN relaxation (12 atoms, 140 k-points, spin-polarised, 15 steps): 5.5 min on 4 vCPUs (Intel Xeon 6975P-C).", "r²SCAN single point with band energies (24 atoms, 168 k-points, bands at 144 k-points, spin-polarised): 2.1 min on 16 vCPUs (AMD EPYC).", "r²SCAN single point with density of states (24 atoms, 42 k-points, 336-point k-mesh for the density of states, spin-polarised): 35 s on 16 vCPUs (AMD EPYC).", "r²SCAN+SOC single point with density of states (24 atoms, 42 k-points, 336-point k-mesh for the density of states): 68 s on one H100 GPU.", "Together these used 7.9 vCPU-hours and 83 s of an H100."]}}